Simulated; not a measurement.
{"formula": "Li2MgSi", "space_group": "P-43m", "property": "large polarons", "method": {"name": "r²SCAN, by Fröhlich's model and Feynman's solution of it, from the band masses, the Born charges and the vibrations at Γ", "program": "dft", "known_error": "In our tests on six simple semiconductors and halides, the electrons' coupling lay within 20% of the value that follows from measurements in five (listed by Devreese, arXiv:cond-mat/0004497) and was half of it in CuCl (whose measured phonon we took from memory), and holes, edges of d or f bands and compounds of Pb, Bi or Po weren't tested."}, "notes": ["Masses are in electron masses, at the polar phonons' energy from each band edge, and α is the Fröhlich coupling. The model leaves out short-range forces, which can trap a carrier whatever its α.", "Here k is in the reciprocal vectors of the cell that is given.", "The remaining notes are on the crystal's structure and ground state.", "A real form can lie above another if it is made at high pressure or temperature. DFT can also misrank two forms, as r²SCAN puts rutile above anatase, and hcp Co above bcc."], "caution": "Some of these results are doubtful; see the notes after them.", "structure": {"cell": {"a": 6.348}, "sites": [["Li", "1a", 0, 0, 0], ["Li", "3d", 0.5, 0, 0], ["Li", "4e", 0.227, 0.227, 0.227], ["Mg", "1b", 0.5, 0.5, 0.5], ["Mg", "3c", 0, 0.5, 0.5], ["Si", "4e", 0.7526, 0.7526, 0.7526]], "relaxed_in": "r²SCAN", "starting_structure": "a calculated one from the Materials Project"}, "values": {"electron_frohlich_coupling": 0.471, "electron_polaron_binding_meV": 18, "electron_polaron_mass_m_e": 0.59, "hole_frohlich_coupling": 0.332, "hole_polaron_binding_meV": 13, "hole_polaron_mass_m_e": 0.28, "mean_longitudinal_polar_phonon_meV": 38}, "ground_state": {"method": "r²SCAN", "program": "dft", "energy_above_hull_meV_per_atom": 7, "magnetic_order": "none"}, "notes_on_the_results": {"notes": ["ε∞ is 14.58 and ε₀ is 26.8, and 1/ε∞ − 1/ε₀, as a mean over directions, is 0.0312. The longitudinal polar modes that screen most lie at about 38 meV.", "Electrons, at Γ: the conductivity mass is 0.55, and α uses ⟨√m⟩² = 0.64, over 3 bands. Summed over the polar modes, α is 0.47, and with a mean phonon of 38 meV the length √(ħ/2mω) is 12.5 Å. The polaron is bound by 18.1 meV, and its mass is 0.59. By direction and band, the masses run from about 0.39 to 2.2 or more, so one mass stands for them only roughly.", "Holes, at a point near k = (0.2, 0.2, 0): the conductivity mass is 0.26, and α uses ⟨√m⟩² = 0.32. Summed over the polar modes, α is 0.33, and with a mean phonon of 38 meV the length √(ħ/2mω) is 17.8 Å. The polaron is bound by 12.7 meV, and its mass is 0.28. With the band's anisotropy, the coupling adds to the polaron's mass, to first order, as α = 0.41 would in a round band. By direction and band, the masses run from about 0.12 to 1.0 or more, so one mass stands for them only roughly.", "Each band within 0.12 eV of an edge is calculated out to 0.4 Å⁻¹ from it, and interpolated smoothly between the calculated directions. The conductivity mass is from the carriers' mean squared speed in those bands, by Boltzmann's weights. Their kT is set to two fifths of the phonons' energy, so that a parabolic band's current would be carried at that energy.", "For the coupling and the range of masses, a band is taken as a parabola in each direction, which understates α and the polaron's mass where it flattens further out. Where it doesn't reach the phonons' energy, the parabola is fitted where it comes nearest to that, and is rough. In the coupling, a split-off band counts by its Boltzmann factor at 300 K, or is left out if it's over 0.04 eV away and flat in some direction. A polaron's mass is the conductivity mass times the factor that Feynman's whole solution gives for the ellipsoid that best fits its band.", "With so narrow a calculated gap, ε∞ and a light band's mass can be far off, and the polarons' values with them.", "The remaining notes are on the crystal's structure and ground state.", "The crystal lies 7 meV per atom above another structure of this formula, one from our own calculations in space group P6_3mc.", "In r²SCAN, a gap as narrow as this crystal's is often half the real one, or less."]}, "run_times": {"this_property": ["r²SCAN DFPT Γ-point phonons, permittivity and Born charges with their ground state (16 atoms, 256 k-points, 18×18×18 k-mesh for the density and further k-points of its own for the field's response): 80 s on 16 vCPUs (AMD EPYC).", "r²SCAN single point with band energies, 2 runs (16 atoms, 5×5×5 k-mesh): 4 s (bands at 49 k-points) and 9 s (bands at 91 k-points) on 16 vCPUs (AMD EPYC).", "Together these used 25 vCPU-minutes."]}}